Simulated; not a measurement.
{"formula": "Cs2Rb3InI6", "space_group": "C2/m", "property": "Bader charges", "method": {"name": "r²SCAN+rVV10, with Bader's analysis of the density", "program": "our DFT code", "known_error": "In our tests on over 100 crystals, our DFT code's and VASP's mean charges of an element differed by 0.01 e in the median, and by about 0.3 e at most, in perchlorates, where our DFT code's match a calculation with all the electrons."}, "notes": ["A Bader charge is not an oxidation state: in a salt it's usually smaller, and in an alloy it also counts how the atoms share the space.", "Our own script averages the atoms' charges, and gives any maximum of the density on a bond between two like atoms of a non-metal or metalloid to those atoms.", "The values leave out spin–orbit coupling.", "The remaining notes are on the crystal's structure and ground state.", "The gap of a halide in r²SCAN+rVV10 is typically 25 to 35% too narrow, by our tests.", "With spin–orbit coupling a gap in r²SCAN+rVV10 is usually too narrow, so it needn't be nearer the real one than the gap without."], "structure": {"cell": {"a": 9.011, "b": 15.598, "c": 9.039, "beta": 109.47}, "sites": [["Cs", "4g", 0, 0.1652, 0], ["Rb", "2c", 0, 0, 0.5], ["Rb", "4h", 0, 0.3286, 0.5], ["In", "2b", 0, 0.5, 0], ["I", "4i", 0.2714, 0, 0.2567], ["I", "8j", 0.2422, 0.3418, 0.2539]], "relaxed_in": "r²SCAN+rVV10", "starting_structure": "a calculated one from the Alexandria database"}, "values": {"mean_charges_e": {"Cs": 0.81, "Rb": 0.82, "In": 0.65, "I": -0.79}, "mean_basin_volumes_Å3": {"Cs": 41.2, "Rb": 31.0, "In": 35.8, "I": 62.1}}, "ground_state": {"method": "r²SCAN+rVV10", "program": "our DFT code", "energy_above_hull_meV_per_atom": 36, "magnetic_order": "none"}, "notes_on_the_results": {"notes": ["The basins leave out 3% of the cell, where the density is under 0.001 electrons per bohr³."]}, "run_times": {"this_property": ["Our DFT code, r²SCAN+rVV10 single point with Bader charges (12 atoms, 4×4×4 k-mesh): 26 s on 16 vCPUs (Intel Xeon)."]}}